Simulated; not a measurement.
{"formula": "Y2HgS4", "space_group": "Fd-3m", "property": "Bader charges", "method": {"name": "r²SCAN+rVV10, with Bader's analysis of the density", "program": "our DFT code", "known_error": "In our tests on over 100 crystals, our DFT code's and VASP's mean charges of an element differed by 0.01 e in the median, and by about 0.3 e at most, in perchlorates, where our DFT code's match a calculation with all the electrons."}, "notes": ["A Bader charge is not an oxidation state: in a salt it's usually smaller, and in an alloy it also counts how the atoms share the space.", "Our own script averages the atoms' charges, and gives any maximum of the density on a bond between two like atoms of a non-metal or metalloid to those atoms.", "The values leave out spin–orbit coupling.", "The remaining notes are on the crystal's structure and ground state.", "Without spin–orbit coupling, a narrow gap in r²SCAN+rVV10 of a compound of Sb, Te, Hg or Tl can be too wide as well as too narrow."], "values": {"mean_charges_e": {"Y": 2.03, "Hg": 0.69, "S": -1.19}, "mean_basin_volumes_Å3": {"Y": 14.3, "Hg": 25.7, "S": 30.6}}, "structure": {"origin_choice": 2, "cell": {"a": 11.225}, "sites": [["Y", "16c", 0, 0, 0], ["Hg", "8b", 0.375, 0.375, 0.375], ["S", "32e", 0.2428, 0.2428, 0.2428]], "relaxed_in": "r²SCAN+rVV10", "starting_structure": "a calculated one, made by putting other elements into a structure from the Materials Project or the Crystallography Open Database and relaxing it with the learned potential PET-OMat"}, "ground_state": {"method": "r²SCAN+rVV10", "program": "our DFT code", "energy_above_hull_meV_per_atom": 28, "magnetic_order": "none"}, "run_times": {"this_property": ["Our DFT code, r²SCAN+rVV10 single point with Bader charges (14 atoms, 5×5×5 k-mesh): 33 s on 4 vCPUs (Intel Xeon)."]}}